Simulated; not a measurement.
{"formula": "Sr2Cu4Ge3Si", "space_group": "P-4m2", "property": "optical response and colour of a metal", "method": {"name": "r²SCAN", "program": "dft", "known_error": "In our tests on 21 metals, its reflectance near 633 nm missed the measured one by 4 percentage points in the median, but by 19 to 28 in copper, TiN and AuAl₂, and in an earlier test by 38 in VN."}, "notes": ["The spectrum is that of independent particles, without local fields or spin–orbit coupling. The free electrons' damping isn't calculated, but taken as 0.1 eV. The transitions between bands are smeared by 0.1 eV, and their lifetimes, which would smooth peaks and dips, are left out.", "A reflectance is a flat surface's at normal incidence, and the colour is that of its mirror reflection in daylight. They and ε are means over polarisations. The film is free-standing and has that mean ε, and the sunlight is AM1.5G. The sphere is far smaller than the wavelength, and a value for a range is a mean over photon energy. The dip is the lowest clear local minimum from 390 to 750 nm, and its place is only rough.", "r²SCAN puts the filled d bands of Cu too high, so any transitions from them begin too low, in a true metal by some tenths of an eV.", "The lowest plasmon is taken as the first energy at which ε₁ rises through zero with an ε₂ under 2, or under 5 if that zero is sharp. The strongest peak of energy loss can lie far higher. Over 8 eV ε₁ often grazes zero, so the plasmon can be many eV wide, and another zero could have counted. Its energy hasn't been tested against measurement."], "structure": {"cell": {"a": 4.214, "c": 10.182}, "sites": [["Sr", "2g", 0, 0.5, 0.2481], ["Cu", "1a", 0, 0, 0], ["Cu", "1b", 0.5, 0.5, 0], ["Cu", "2g", 0, 0.5, 0.6252], ["Ge", "1c", 0.5, 0.5, 0.5], ["Ge", "2g", 0, 0.5, 0.8735], ["Si", "1d", 0, 0, 0.5]], "relaxed_in": "r²SCAN", "starting_structure": "a calculated one from the Alexandria database"}, "values": {"unscreened_plasma_energy_of_free_electrons_eV": 5.71, "least_unscreened_plasma_energy_over_polarisations_eV": 4.6, "polarisation_of_plasmon_and_onset": "across c", "lowest_plasmon_eV": 13.95, "interband_onset_eV": null, "reflectance_percent": {"450 nm": 28, "550 nm": 56, "633 nm": 66, "650 nm": 68}, "permittivity_at_633_nm": {"ε1": -8.8, "ε2": 8.7}, "dip_in_reflectance": {"wavelength_nm": 440, "reflectance_percent": 27}, "interband_ε2": {"0.5 eV": 48, "0.75 eV": 29, "1 eV": 19, "1.25 eV": 21, "1.5 eV": 16, "2 eV": 7.9, "3 eV": 8.4, "5 eV": 7.8}, "plasmonic_quality_−ε1/ε2_at_633_nm": 1.0, "colour_CIELAB": {"L*": 79, "a*": -1, "b*": 30, "C*": 30}, "sunlight_absorbed_by_an_opaque_piece_percent": 36, "daylight_through_a_10_nm_film_percent": 48, "width_of_hyperbolic_range_eV": 0.0, "absorption_of_a_small_sphere_in_water_um2_per_um3": {"400 to 700 nm": 28, "700 to 1350 nm": 5.3}, "mean_interband_ε2_from_800_to_2500_nm": 24}, "ground_state": {"method": "r²SCAN", "program": "dft", "energy_above_hull_meV_per_atom": 74, "magnetic_order": "none"}, "notes_on_the_results": {"notes": ["The free electrons' plasma energy is 5.71 eV (6.2 across c and 4.6 along c). The plasmon is given for light polarised across c, where the crystal conducts best. That polarisation's ε₁ first rises through zero at 2.66 eV, but with an ε₂ of 5.5 that is too damped to count as a plasmon. The lowest zero that is sharp, or has little loss, is the plasmon at 13.95 eV.", "Up to 8 eV, the mean ε₂ of the transitions between bands has a local peak of 11 at 3.2 eV. For light polarised across c, the ε₂ of the transitions between bands is already over 1 at 0.3 eV, the lowest energy that is looked at, so no onset is given. A clear window, in which it stays under 1 just above the plasmon, is looked for only where the plasmon lies under 5 eV.", "At 633 nm, by axis, ε is −10 + 9.3i across c and −5.9 + 7.4i along c. Depending on the polarisation, it reflects 69% across c and 59% along c, a contrast of 10 points.", "Between 0.5 and 5 eV, a small sphere of it in water absorbs with its most prominent peak at 2.48 eV, where its cross-section for each volume is 47 μm² per μm³ and ε is −3.2 + 5.2i for the polarisation that absorbs most. By 5 eV that cross-section has risen further, to 68. The sphere's plasmon needs ε₁ near −3.5 and a small ε₂.", "From 3.74 eV to 4.86 eV, ε₁ is negative for one polarisation and positive for another, and that is the widest of several such stretches. But to count as hyperbolic it has to be larger in size than ε₂ in both, and no such range is 0.05 eV wide. Within that stretch it comes nearest at 4.63 eV, where ε is −1.9 + 9.3i across c and 1.7 + 8.8i along c."]}, "run_times": {"this_property": ["r²SCAN single point with independent-particle optics (10 atoms, 300 k-points, 75-point k-mesh for the optics, 137 bands, k·p interpolation between the k-points): 88 s on 4 vCPUs (AMD EPYC)."]}}